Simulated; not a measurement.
{"material": "amorphous SiO₂/largely crystalline HfO₂ with an oxide layer of 50% Sm and 50% Ti", "family": "dipole layers between amorphous silica and largely crystalline hafnia", "design": {"dopant": "Ti", "codopant": "Sm", "share": 50}, "added_cations_1e14_per_cm2": {"Sm": 3.63, "Ti": 3.63}, "method": "Learned potentials made this structure. NEP89 quenched the two films, and PET-MAD relaxed them, and then, with every mass set to 25 u, melted the middle of the stack at 5000 K, held it at 3200 K for 4.5 ps, cooled it to 1400 K in 9 ps and then to 100 K, and relaxed it. r²SCAN in our DFT code at 500 eV (PAW, Γ point, dipole correction) then relaxed it for up to 12 steps, towards 0.12 eV/Å. Atoms tagged 0 stayed where the potentials put them, and those tagged 2 moved as one body. The undoped stacks' and crystalline oxides' values were calculated beforehand in our DFT code, with the same PAW files. A threshold shift is the vacuum step of a blank, which is the same stack with a layer of HfO₂, less this stack's. The learned potential is poor for open 4f shells, so it melted Y in place of Sm, and only the DFT relaxation tells the two apart. There Sm is trivalent, with its 4f electrons held in the core, so their levels are left out of the gap.", "check_against_measurements": "This method missed its check: for six elements, differences between mean shifts were 0.32 V off, where 0.25 was allowed and predicting no change gives 0.44. That supports a large change's direction, and not its size. The other quantities are unchecked. No measured shift was compared for Sm. Measured with Ti alone, in other stacks: about +0.25 V for 1 nm of its oxide (Maeng et al., Applied Physics Letters 96, 082905, 2010).", "limits": "There is no silicon channel, gate metal or fixed charge, and the layer was put at the interface by hand. The potentials have no explicit long-range electrostatics. PET-MAD's energies favour large dipoles more than r²SCAN's do, so it probably exaggerates differences between layers. The slab's free faces can set its gap. The melt's height is fixed by an assumed volume for each oxide, which the added thickness mostly repeats.", "note": "This is one small glass. Its step scatters from glass to glass by 0.6 to 1.2 V, depending on the layer, so only the mean of many is a prediction. A state's shares are as our DFT code divides it among the atoms, and another division would give other shares.", "caution": "Some of these results are doubtful; see the notes after them.", "zero_of_the_shifts": "The blank only adds HfO₂ to HfO₂, which should shift nothing, yet its vacuum step lies 0.26 ± 0.05 V from that of the stack with no layer, for an unknown cause. So the zero of these shifts is unsure by about that much, and those from the blank were mostly more negative than the measured ones. This layer's mean shift is negative from the blank and positive from the stack with no layer, so the calculation doesn't show which way it moves a threshold.", "threshold_shift_of_all_cells_V": {"mean": -0.202, "standard_error": 0.065, "cells": 126, "mean_from_the_stack_with_no_layer": 0.062}, "r2SCAN": {"vacuum_step_hafnia_less_silica_eV": -1.644, "slab_gap_eV": 3.256, "highest_filled_state_shares": {"O": 0.93, "Si": 0.04, "Hf": 0.0, "Ti": 0.01, "Sm": 0.02}, "lowest_empty_state_shares": {"O": 0.19, "Si": 0.0, "Hf": 0.05, "Ti": 0.75, "Sm": 0.01}, "threshold_shift_V": 0.004, "largest_force_left_eV_per_angstrom": 0.799, "dopants": {"Sm": {"effective_coordination_number": 4.97, "oxygen_bond_angstrom": 2.317, "share_of_its_oxygens_on_Si": 0.43, "share_of_its_oxygens_on_Hf": 0.57}, "Ti": {"effective_coordination_number": 4.42, "oxygen_bond_angstrom": 1.88, "share_of_its_oxygens_on_Si": 0.16, "share_of_its_oxygens_on_Hf": 0.74}}, "Si_O_Si_bridges": 41, "oxygens_on_one_Si": 14, "O_O_bonds": 0}, "HSE06_on_that_structure": {"vacuum_step_hafnia_less_silica_eV": -1.769, "slab_gap_eV": 4.591}, "structure_from_the_learned_potentials": {"cell_angstrom": [10.5, 10.5, 29.0], "elements": "O O Si O Si O Si O O O O Si O Si O O Si O O O O O O Si O O O O Si O O O Si Si Si O O Si O O Si O Si O O Si Si O O Si O Si Si O Si Si O O O O O O O O O O O Si O O Si Si O O Hf Hf O O O Hf Hf O O O O Hf Hf O Hf O Hf Hf O O O O O O O Hf Hf O O O O O O O O O Hf Hf O O O Hf Hf O O Hf O Hf O O O O Hf O Hf Hf O Hf Hf O O O O O Hf O Hf O O O Ti O O O O O O Sm O O Sm O Ti O Ti O O Sm O Sm Ti O", "tags": "0000110011101101010100000011000010000101101100111010111101000110010010101112212211121221222121112122111121111221121212222122211122211222121212211111111111111111111111", "positions_angstrom": [[2.664, 7.051, 7.571], [5.564, 3.476, 8.042], [6.219, 0.589, 7.072], [2.446, 10.055, 8.982], [0.961, 3.337, 14.447], [7.85, 0.213, 10.982], [6.163, 3.412, 6.541], [1.375, 8.033, 5.538], [2.194, 2.374, 14.905], [6.851, 6.718, 10.277], [1.431, 7.693, 10.014], [8.824, 4.387, 7.36], [1.363, 7.353, 16.147], [4.952, 1.105, 12.062], [7.292, 1.156, 8.184], [7.239, 7.704, 15.878], [5.41, 6.345, 6.048], [4.027, 7.053, 9.908], [6.736, 7.254, 5.739], [10.494, 9.476, 10.352], [0.376, 8.959, 7.789], [8.032, 5.595, 8.039], [9.531, 3.603, 8.6], [0.558, 3.048, 8.622], [3.46, 4.846, 8.62], [6.916, 9.828, 6.338], [4.963, 2.648, 12.779], [5.539, 1.072, 10.515], [0.179, 8.973, 6.191], [4.008, 6.889, 5.354], [3.392, 2.081, 8.642], [5.607, 4.732, 5.724], [0.638, 3.84, 11.54], [7.649, 8.38, 6.53], [3.836, 6.4, 8.498], [9.908, 4.815, 6.219], [5.872, 1.86, 6.075], [10.435, 7.857, 10.805], [5.21, 6.528, 7.647], [0.111, 7.478, 12.34], [8.123, 3.359, 11.598], [7.77, 8.082, 8.14], [5.243, 3.983, 11.875], [9.362, 7.016, 9.962], [9.162, 8.438, 5.892], [3.307, 0.58, 8.02], [7.96, 6.822, 9.132], [8.691, 5.464, 15.148], [9.512, 4.167, 11.538], [0.934, 4.253, 6.113], [3.516, 0.527, 12.417], [4.21, 3.451, 8.906], [7.094, 1.206, 9.873], [6.142, 0.496, 13.044], [1.143, 9.137, 9.189], [7.758, 0.581, 12.605], [0.987, 2.714, 5.492], [4.639, 3.561, 10.458], [1.383, 4.032, 7.643], [1.86, 5.415, 5.48], [4.829, 0.07, 7.768], [0.991, 2.985, 10.175], [7.681, 2.674, 10.197], [2.594, 0.757, 6.565], [7.766, 3.491, 6.56], [8.179, 2.164, 12.698], [0.278, 0.039, 5.684], [2.464, 6.873, 5.951], [4.659, 5.403, 12.344], [0.528, 1.597, 7.873], [8.052, 6.897, 14.745], [1.073, 1.298, 6.344], [8.085, 9.467, 17.71], [7.528, 3.629, 19.933], [8.51, 9.638, 15.691], [2.505, 8.772, 23.225], [1.034, 8.775, 21.832], [4.321, 7.251, 16.159], [9.005, 8.783, 21.625], [2.507, 1.77, 23.225], [8.929, 8.81, 19.443], [4.892, 1.823, 17.807], [4.884, 0.141, 19.968], [1.359, 0.023, 23.646], [0.089, 8.718, 18.214], [2.506, 5.268, 23.223], [10.422, 3.521, 22.11], [2.375, 3.44, 19.89], [7.759, 5.273, 23.209], [3.804, 7.021, 23.595], [5.169, 7.022, 22.119], [3.508, 1.692, 19.375], [3.803, 0.021, 23.6], [10.169, 3.573, 20.013], [7.632, 0.072, 19.818], [2.488, 10.264, 18.978], [9.006, 1.772, 21.627], [7.346, 2.039, 18.058], [1.038, 5.271, 21.826], [5.167, 0.022, 22.122], [0.645, 0.301, 17.962], [4.91, 4.936, 18.027], [1.13, 4.946, 14.47], [7.425, 4.843, 17.781], [3.751, 8.776, 21.639], [5.224, 8.926, 18.114], [10.196, 6.87, 19.928], [4.852, 6.935, 19.962], [2.352, 7.678, 13.78], [6.281, 8.773, 21.826], [5.17, 3.521, 22.119], [8.7, 5.331, 19.477], [10.008, 5.082, 17.875], [6.283, 1.77, 21.833], [8.538, 10.258, 13.717], [10.424, 7.022, 22.108], [3.816, 8.778, 19.527], [9.056, 7.025, 23.577], [6.613, 0.02, 23.644], [7.758, 8.774, 23.211], [9.009, 5.274, 21.624], [6.37, 0.12, 18.204], [1.359, 3.522, 23.646], [9.054, 0.025, 23.588], [3.755, 1.769, 21.639], [6.892, 3.16, 15.572], [8.581, 3.833, 16.263], [9.419, 7.87, 14.797], [7.761, 1.771, 23.215], [10.421, 0.025, 22.112], [3.803, 3.518, 23.595], [0.6, 6.805, 14.232], [8.72, 1.867, 19.579], [6.283, 5.273, 21.825], [6.614, 3.526, 23.64], [1.361, 7.02, 23.64], [9.997, 2.125, 17.992], [9.054, 3.524, 23.58], [0.835, 6.794, 18.103], [3.755, 5.268, 21.639], [3.553, 5.247, 19.464], [1.037, 1.773, 21.83], [6.615, 7.024, 23.639], [10.188, 0.199, 19.827], [6.172, 3.506, 18.552], [1.555, 5.127, 11.656], [1.988, 5.014, 18.072], [7.748, 7.126, 19.21], [4.9, 3.403, 19.971], [6.851, 4.332, 11.933], [10.29, 10.442, 16.14], [6.035, 6.888, 17.604], [10.112, 3.015, 15.286], [4.943, 7.979, 12.25], [5.448, 1.715, 15.335], [0.822, 2.822, 12.847], [6.081, 6.767, 11.976], [1.949, 1.964, 17.98], [3.022, 8.134, 15.492], [3.078, 9.971, 15.391], [2.505, 7.216, 19.123], [2.949, 6.828, 11.673], [6.693, 0.202, 16.055], [1.968, 0.528, 13.903], [0.987, 3.491, 18.6], [7.362, 6.864, 13.31]]}, "structure_after_r2SCAN": {"cell_angstrom": [10.5, 10.5, 29.0], "elements": "O O Si O Si O Si O O O O Si O Si O O Si O O O O O O Si O O O O Si O O O Si Si Si O O Si O O Si O Si O O Si Si O O Si O Si Si O Si Si O O O O O O O O O O O Si O O Si Si O O Hf Hf O O O Hf Hf O O O O Hf Hf O Hf O Hf Hf O O O O O O O Hf Hf O O O O O O O O O Hf Hf O O O Hf Hf O O Hf O Hf O O O O Hf O Hf Hf O Hf Hf O O O O O Hf O Hf O O O Ti O O O O O O Sm O O Sm O Ti O Ti O O Sm O Sm Ti O", "tags": "0000110011101101010100000011000010000101101100111010111101000110010010101112212211121221222121112122111121111221121212222122211122211222121212211111111111111111111111", "positions_angstrom": [[2.664, 7.051, 7.571], [5.564, 3.476, 8.042], [6.219, 0.589, 7.072], [2.446, 10.055, 8.982], [1.536, 3.669, 14.227], [7.992, 0.315, 10.832], [6.163, 3.412, 6.541], [1.375, 8.033, 5.538], [2.692, 2.64, 14.688], [6.828, 6.718, 10.219], [1.456, 7.642, 9.876], [8.824, 4.387, 7.36], [1.67, 7.435, 15.974], [5.093, 1.086, 12.071], [7.292, 1.156, 8.184], [7.635, 8.034, 15.505], [5.41, 6.345, 6.048], [4.056, 7.104, 9.88], [6.736, 7.254, 5.739], [10.542, 9.416, 10.365], [0.376, 8.959, 7.789], [8.032, 5.595, 8.039], [9.531, 3.603, 8.6], [0.558, 3.048, 8.622], [3.46, 4.846, 8.62], [6.916, 9.828, 6.338], [5.191, 2.673, 12.733], [5.598, 1.088, 10.499], [0.179, 8.973, 6.191], [4.008, 6.889, 5.354], [3.392, 2.081, 8.642], [5.607, 4.732, 5.724], [0.744, 3.856, 11.408], [7.649, 8.38, 6.53], [3.836, 6.4, 8.498], [9.908, 4.815, 6.219], [5.872, 1.86, 6.075], [10.514, 7.778, 10.724], [5.21, 6.528, 7.647], [0.358, 7.343, 12.222], [8.198, 3.451, 11.504], [7.77, 8.082, 8.14], [5.345, 4.029, 11.817], [9.362, 6.977, 9.961], [9.162, 8.438, 5.892], [3.307, 0.58, 8.02], [7.971, 6.82, 9.113], [9.394, 5.937, 14.86], [9.619, 4.185, 11.47], [0.934, 4.253, 6.113], [3.692, 0.522, 12.547], [4.21, 3.451, 8.906], [7.122, 1.278, 9.82], [6.358, 0.493, 12.956], [1.16, 9.123, 9.165], [7.925, 0.671, 12.431], [0.987, 2.714, 5.492], [4.665, 3.577, 10.455], [1.383, 4.032, 7.643], [1.86, 5.415, 5.48], [4.829, 0.07, 7.768], [0.987, 2.846, 10.149], [7.654, 2.77, 10.141], [2.594, 0.757, 6.565], [7.766, 3.491, 6.56], [8.215, 2.274, 12.624], [0.278, 0.039, 5.684], [2.464, 6.873, 5.951], [4.768, 5.416, 12.372], [0.528, 1.597, 7.873], [8.514, 7.273, 14.408], [1.073, 1.298, 6.344], [8.571, 9.728, 17.401], [8.108, 3.949, 19.63], [8.926, 10.003, 15.409], [3.095, 9.117, 22.895], [1.625, 9.12, 21.501], [4.571, 7.642, 16.032], [9.596, 9.128, 21.294], [3.097, 2.115, 22.894], [9.509, 9.194, 19.12], [5.516, 2.198, 17.537], [5.493, 0.494, 19.661], [1.95, 0.368, 23.315], [0.652, 9.052, 17.853], [3.096, 5.613, 22.892], [11.013, 3.866, 21.779], [2.965, 3.742, 19.597], [8.35, 5.619, 22.879], [4.394, 7.366, 23.265], [5.759, 7.368, 21.789], [4.108, 2.02, 19.088], [4.393, 0.366, 23.27], [10.758, 3.898, 19.68], [8.239, 0.434, 19.489], [3.061, 10.624, 18.798], [9.596, 2.118, 21.297], [7.998, 2.414, 17.723], [1.628, 5.616, 21.496], [5.757, 0.367, 21.792], [1.351, 0.551, 17.521], [5.404, 5.199, 17.703], [1.82, 5.253, 14.037], [7.934, 5.246, 17.536], [4.342, 9.121, 21.309], [5.741, 9.357, 17.786], [10.738, 7.226, 19.648], [5.425, 7.27, 19.61], [2.478, 8.241, 13.695], [6.872, 9.119, 21.496], [5.76, 3.866, 21.788], [9.208, 5.692, 19.205], [10.471, 5.44, 17.572], [6.874, 2.116, 21.502], [8.897, 10.42, 13.413], [11.015, 7.368, 21.778], [4.369, 9.134, 19.211], [9.647, 7.371, 23.247], [7.204, 0.365, 23.314], [8.349, 9.119, 22.88], [9.6, 5.62, 21.294], [6.939, 0.494, 17.91], [1.949, 3.868, 23.316], [9.645, 0.37, 23.257], [4.346, 2.114, 21.308], [7.491, 3.735, 15.3], [9.184, 4.322, 16.066], [9.826, 8.304, 14.484], [8.351, 2.116, 22.885], [11.011, 0.37, 21.782], [4.394, 3.863, 23.264], [0.866, 7.0, 14.146], [9.379, 2.184, 19.232], [6.874, 5.619, 21.494], [7.204, 3.871, 23.31], [1.952, 7.365, 23.31], [10.701, 2.378, 17.693], [9.644, 3.869, 23.25], [1.351, 7.086, 17.936], [4.346, 5.614, 21.308], [4.109, 5.578, 19.155], [1.628, 2.119, 21.5], [7.206, 7.369, 23.308], [10.805, 0.5, 19.466], [6.754, 3.838, 18.26], [1.673, 5.105, 11.267], [2.507, 5.336, 17.825], [8.312, 7.492, 18.965], [5.488, 3.75, 19.674], [6.945, 4.44, 11.867], [10.689, 10.877, 15.728], [6.503, 7.239, 17.316], [10.742, 3.529, 15.179], [5.162, 8.002, 12.293], [5.986, 2.28, 15.075], [1.082, 2.971, 12.77], [6.249, 6.771, 11.968], [2.626, 2.275, 17.652], [3.176, 8.473, 15.441], [2.69, 10.211, 15.946], [3.062, 7.552, 18.858], [2.999, 6.866, 11.699], [7.214, 0.625, 15.776], [1.925, 0.684, 13.948], [1.609, 3.743, 18.298], [7.77, 7.002, 13.044]]}, "notes_on_the_results": {"known_limit": "Where our DFT code holds a lanthanide's 4f shell in the core, it uses pslibrary's PAW files with an added f projector. That projector was set by agreement with VASP, so a repeat in VASP isn't wholly independent. "}, "run_times": ["melt and quench of 2 cells with the learned potential PET-MAD, 64 runs (166 atoms): 2,433 to 7,972 s each on 4 vCPUs (AMD EPYC, Intel Xeon).", "r²SCAN relaxation in our DFT code, 128 runs (166 atoms): 126 to 1,040 s each on 16 vCPUs (AMD EPYC, Intel Xeon).", "HSE06 single point in our DFT code, 4 runs (166 atoms): 474 to 921 s each on 16 vCPUs (AMD EPYC)."]}